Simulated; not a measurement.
{"formula": "Mg3Au4Ga", "space_group": "P4/mmm", "property": "electric field gradients and quadrupole couplings", "method": {"name": "r²SCAN", "program": "dft", "known_error": "These runs use's own PAW data, which differ from the ground state's."}, "notes": ["The gradients are for atoms at rest. Vzz is the tensor's principal value of largest size. A coupling is the size of eQVzz/h, for the isotope's tabulated quadrupole moment Q (Stone, IAEA, INDC(NDS)-0833, 2021). A site's number counts its element's sites in the structure's order.", "Spin–orbit coupling is left out, which can move the gradients at and beside Au. In our tests it moved some heavy elements' by next to nothing, and Bi's in Bi₂Se₃ by over half."], "caution": "Some of these results are doubtful; see the notes after them.", "values": {"sites": {"Mg1": {"Vzz_1e21_V_per_m2": -0.17, "asymmetry": 0.0, "isotope": "25Mg", "quadrupole_coupling_size_MHz": 0.828, "highest_NQR_line_MHz": 0.249}, "Mg2": {"Vzz_1e21_V_per_m2": -0.49, "asymmetry": 0.0, "isotope": "25Mg", "quadrupole_coupling_size_MHz": 2.35, "highest_NQR_line_MHz": 0.704}, "Mg3": {"Vzz_1e21_V_per_m2": 0.38, "asymmetry": 0.0, "isotope": "25Mg", "quadrupole_coupling_size_MHz": 1.83, "highest_NQR_line_MHz": 0.548}, "Au": {"Vzz_1e21_V_per_m2": -2.48, "asymmetry": 0.67, "Vzz_axis": "at right angles to c", "isotope": "197Au", "quadrupole_coupling_size_MHz": 32.8, "highest_NQR_line_MHz": 17.6}, "Ga": {"Vzz_1e21_V_per_m2": 1.61, "asymmetry": 0.0, "isotope": "69Ga", "quadrupole_coupling_size_MHz": 6.67, "highest_NQR_line_MHz": 3.33}}}, "structure": {"cell": {"a": 4.548, "c": 6.672}, "sites": [["Mg", "1a", 0, 0, 0], ["Mg", "1b", 0, 0, 0.5], ["Mg", "1c", 0.5, 0.5, 0], ["Au", "4i", 0, 0.5, 0.2545], ["Ga", "1d", 0.5, 0.5, 0.5]], "relaxed_in": "r²SCAN", "starting_structure": "a calculated one from the Alexandria database"}, "ground_state": {"method": "r²SCAN", "program": "dft", "energy_above_hull_meV_per_atom": 31, "magnetic_order": "none"}, "notes_on_the_results": {"notes": ["At Au, a coarser mesh of k-points changes the gradient by 9%.", "By Löwdin's projections in the DFT code, Au's d orbitals hold 9.78 electrons, and dxy + dx²−y² − (dxz + dyz)/2 − dz² is +0.03, with z along the axis of Vzz. These counts move charge from anions to cations, so they compare only between sites with like neighbours, and to about 0.03 electron. A positive imbalance makes Vzz more positive, but uneven p orbitals, which aren't counted, often outweigh it.", "The gradient at Au is less sure than the known error says. Those of linear gold(I) were 11 to 38% too small, and those of square-planar gold(III) up to 1.9 mm/s off, most of all where the measured one is near zero.", "At Mg1, Mg2, Mg3 and Ga, a coarser mesh of k-points may change the gradient by up to a quarter, or by 0.04 × 10²¹ V/m² where it is small."]}, "run_times": {"this_property": ["r²SCAN single point with electric field gradients (8 atoms, 2,916 k-points): 89 s on 4 vCPUs (Intel Xeon).", "r²SCAN single point with electric field gradients on a coarser k-mesh as a check (8 atoms, 1,372 k-points): 50 s on 4 vCPUs (Intel Xeon).", "r²SCAN single point (8 atoms, 640 k-points): 21 s on 4 vCPUs (AMD EPYC).", "Together these used 11 vCPU-minutes."]}}